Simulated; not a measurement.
{"formula": "ZnSnTeO6", "space_group": "P321", "property": "electric field gradients and quadrupole couplings", "method": {"name": "r²SCAN", "program": "dft", "known_error": "In our tests on 74 crystals, 83 quadrupole couplings of various elements lay typically 10% from the measured ones, and within 25% four times in five, though small ones can be far off."}, "notes": ["The gradients are for atoms at rest. Vzz is the tensor's principal value of largest size. A coupling is the size of eQVzz/h, for the isotope's tabulated quadrupole moment Q (Stone, IAEA, INDC(NDS)-0833, 2021). A site's number counts its element's sites in the structure's order.", "Spin–orbit coupling is left out, which can move the gradients at and beside Sn and Te. In our tests it moved some heavy elements' by next to nothing, and Bi's in Bi₂Se₃ by over half.", "The remaining notes are on the crystal's structure and ground state.", "The gap of an oxide of Zn, Cd, In or tetravalent Sn in r²SCAN is often half the real one."], "caution": "Some of these results are doubtful; see the notes after them.", "structure": {"cell": {"a": 8.767, "c": 4.685}, "sites": [["Zn", "3e", 0.3701, 0, 0], ["Sn", "3f", 0.6986, 0, 0.5], ["Te", "1a", 0, 0, 0], ["Te", "2d", "1/3", "2/3", 0.4872], ["O", "6g", 0.0935, 0.2097, 0.2259], ["O", "6g", 0.1225, 0.5852, 0.2623], ["O", "6g", 0.2217, 0.4543, 0.7167]], "relaxed_in": "r²SCAN", "starting_structure": "a guess, made by putting other elements into another crystal's structure, and relaxing or resizing it with learned potentials"}, "values": {"sites": {"Zn": {"Vzz_1e21_V_per_m2": -1.18, "asymmetry": 0.46, "Vzz_axis": "at 44° to its shortest bond (to O)", "isotope": "67Zn", "quadrupole_coupling_size_MHz": 3.49, "highest_NQR_line_MHz": 1.01}, "Sn": {"Vzz_1e21_V_per_m2": -3.71, "asymmetry": 0.03}, "Te1": {"Vzz_1e21_V_per_m2": -0.32, "asymmetry": 0.0}, "Te2": {"Vzz_1e21_V_per_m2": 3.58, "asymmetry": 0.0}, "O1": {"Vzz_1e21_V_per_m2": 10.8, "asymmetry": 1.0, "isotope": "17O", "quadrupole_coupling_size_MHz": 6.71, "highest_NQR_line_MHz": 1.77}, "O2": {"Vzz_1e21_V_per_m2": -11.4, "asymmetry": 0.81, "isotope": "17O", "quadrupole_coupling_size_MHz": 7.08, "highest_NQR_line_MHz": 1.93}, "O3": {"Vzz_1e21_V_per_m2": -11.6, "asymmetry": 0.75, "isotope": "17O", "quadrupole_coupling_size_MHz": 7.16, "highest_NQR_line_MHz": 1.97}}}, "ground_state": {"method": "r²SCAN", "program": "dft", "energy_above_hull_meV_per_atom": 0, "magnetic_order": "none"}, "notes_on_the_results": {"notes": ["Where the asymmetry is near 1, Vzz's sign and axis say little."]}, "run_times": {"this_property": ["r²SCAN single point with electric field gradients (27 atoms, 180 k-points): 15 s on 16 vCPUs (AMD EPYC)."]}}